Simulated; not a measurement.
{"formula": "In6WO12", "space_group": "R-3", "property": "large polarons", "method": {"name": "r²SCAN, by Fröhlich's model and Feynman's solution of it, from the band masses, the Born charges and the vibrations at Γ", "program": "dft", "known_error": "In our tests on six simple semiconductors and halides, the electrons' coupling lay within 20% of the value that follows from measurements in five (listed by Devreese, arXiv:cond-mat/0004497) and was half of it in CuCl (whose measured phonon we took from memory), and holes, edges of d or f bands and compounds of Pb, Bi or Po weren't tested."}, "notes": ["Spin–orbit coupling is left out. Where the edge is made of the p, d or f levels of In or W, it can change a mass severalfold, and the other values change with the mass.", "Masses are in electron masses, at the polar phonons' energy from each band edge, and α is the Fröhlich coupling. The model leaves out short-range forces, which can trap a carrier whatever its α.", "Here k is in the reciprocal vectors of the cell that is given.", "The remaining notes are on the crystal's structure and ground state.", "The gap in r²SCAN is typically 20 to 30% too narrow, by our tests."], "structure": {"cell": {"a": 9.518, "c": 8.95}, "sites": [["In", "18f", 0.0331, 0.2493, 0.6442], ["W", "3a", 0, 0, 0], ["O", "18f", 0.0167, 0.1766, 0.8813], ["O", "18f", 0.0193, 0.2186, 0.3945]], "relaxed_in": "r²SCAN", "starting_structure": "a measured one from the Crystallography Open Database"}, "values": {"electron_frohlich_coupling": 1.45, "electron_polaron_binding_meV": 88, "electron_polaron_mass_m_e": 0.36, "hole_frohlich_coupling": 8.69, "hole_polaron_binding_meV": null, "hole_polaron_mass_m_e": null, "mean_longitudinal_polar_phonon_meV": 60}, "ground_state": {"method": "r²SCAN", "program": "dft", "energy_above_hull_meV_per_atom": 7, "magnetic_order": "none"}, "notes_on_the_results": {"notes": ["ε∞ is 4.83 and ε₀ is 35.8, and 1/ε∞ − 1/ε₀, as a mean over directions, is 0.177. The longitudinal polar modes that screen most lie between 25 and 87 meV. One mean stands for them only roughly.", "Electrons, at Γ: the conductivity mass is 0.27, and α uses ⟨√m⟩² = 0.27. Summed over the polar modes, α is 1.45, and with a mean phonon of 60 meV the length √(ħ/2mω) is 15.3 Å. The polaron is bound by 88.1 meV, and its mass is 0.36.", "Holes, at the zone-boundary point k = (0, 1, 0.5): the conductivity mass is 7.3, and α uses ⟨√m⟩² = 9.9. Summed over the polar modes, α is 8.69, and with a mean phonon of 60 meV the length √(ħ/2mω) is 2.5 Å. The polaron is bound by 653 meV, and its mass is 490. By direction and band, the masses run from about 6.1 to 19 or more, so one mass stands for them only roughly. The polaron's binding and mass count as no value, since so strongly coupled a carrier may well trap itself and hop, which a large polaron's model doesn't describe. Another valley, 0.05 eV further from the gap, is left out."]}, "run_times": {"this_property": ["r²SCAN DFPT Γ-point phonons, permittivity and Born charges with their ground state (19 atoms, 81 k-points, 200-point k-mesh for the field's response in a reduced basis): 16 min on 16 vCPUs (Intel Xeon).", "r²SCAN single point with band energies, 2 runs (19 atoms, 54 k-points, bands at 77 k-points): 5 to 6 s each on 16 vCPUs (AMD EPYC).", "r²SCAN single point with band energies, 2 runs (19 atoms, 54 k-points, bands at 3 k-points): 5 to 7 s each on 4 vCPUs (AMD EPYC).", "Together these used 4.3 vCPU-hours."]}}